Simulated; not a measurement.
{"formula": "LiTl2PS4", "space_group": "Fddd", "property": "orbital make-up of the electronic states", "method": {"name": "r²SCAN+rVV10, with Löwdin's projections of the states", "program": "our DFT code", "known_error": "In our tests on 61 crystals, our DFT code and VASP agreed within 0.05 eV on a centre and 1 point on a share nine times in ten, but another choice of orbitals often changes a share by 10 to 60% of itself, and typically moves a centre by 0.1 eV, or by 0.3 for an early metal's d and 0.7 for a metal's p."}, "notes": ["Our DFT code projects the states on free atoms' orbitals, made orthogonal by Löwdin's method, and our own script averages over energy, so counts and shares are approximate.", "A shell's centre is the mean energy of the middle 80% of its filled states, over all its element's atoms, and its marks are the means around their 10% and 90% points. Its count includes its share of the bonds, so a formally empty shell has one too.", "Energies are from the valence-band top, and states are counted down to −17 eV. A shell may have gaps between its marks, so its centre is a mean and needn't be a level. Weight in a distant band can pull a mark far out, and the centre too.", "The shares of the highest filled and the lowest empty state are means over any states that are degenerate with them. Those within 0.3 eV can differ, since a flatter band nearby can outweigh that state.", "The rest of the states lies in shells that aren't named, such as most elements' outer s, or in no orbital, as between the atoms. Most metals' empty p shells aren't projected on, so their neighbours' counts and shares take in part of that weight.", "These states are calculated without spin–orbit coupling, which would split Tl 6p.", "The remaining notes are on the crystal's structure and ground state.", "The gap in r²SCAN+rVV10 is typically 20 to 30% too narrow, by our tests.", "With spin–orbit coupling a gap in r²SCAN+rVV10 is usually too narrow, so it needn't be nearer the real one than the gap without."], "structure": {"origin_choice": 2, "cell": {"a": 5.787, "b": 12.035, "c": 22.914}, "sites": [["Li", "8a", 0.125, 0.125, 0.125], ["Tl", "16g", 0.125, 0.125, 0.3098], ["P", "8b", 0.125, 0.125, 0.625], ["S", "32h", 0.0815, 0.2756, 0.8245]], "relaxed_in": "r²SCAN+rVV10", "starting_structure": "a calculated one from the Alexandria database"}, "values": {"filled_shells": {"Tl 6s": {"electrons_per_atom": 1.9, "centre_eV": -4.12, "lower_mark_eV": -5.5, "upper_mark_eV": -0.9}, "Tl 6p": {"electrons_per_atom": 0.8, "centre_eV": null, "lower_mark_eV": null, "upper_mark_eV": -0.8}, "P 3p": {"electrons_per_atom": 2.8, "centre_eV": null, "lower_mark_eV": null, "upper_mark_eV": -4.0}, "S 3p": {"electrons_per_atom": 4.6, "centre_eV": -2.09, "lower_mark_eV": -5.6, "upper_mark_eV": -0.4}}, "shares_within_0.3_eV_of_the_valence_band_top_percent": {"S 3p": 93, "Tl 6s": 3, "Tl 6p": 2, "the rest": 2}, "shares_within_0.3_eV_of_the_conduction_band_bottom_percent": {"Tl 6p": 63, "S 3p": 16, "P 3p": 4, "Tl 6s": 1, "the rest": 16}, "shares_of_the_highest_filled_state_percent": {"S 3p": 97, "Tl 6p": 2, "the rest": 1}, "shares_of_the_lowest_empty_state_percent": {"Tl 6p": 61, "S 3p": 20, "Tl 6s": 2, "the rest": 17}}, "ground_state": {"method": "r²SCAN+rVV10", "program": "our DFT code", "energy_above_hull_meV_per_atom": 57, "magnetic_order": "none"}, "notes_on_the_results": {"notes": ["Part of Tl 6p lies far down, among the s bands, which pull its lower mark down to −12.9 eV, and can pull its centre too, which comes out at −3.70 eV, so neither is given as a value.", "Part of P 3p lies far down, among the s bands, which pull its lower mark down to −12.7 eV, and can pull its centre too, which comes out at −7.57 eV, so neither is given as a value."]}, "run_times": {"this_property": ["Our DFT code, r²SCAN+rVV10 single point with density of states (16 atoms, 5×5×5 k-mesh, 11×11×11 k-mesh for the density of states): 27 s on 16 vCPUs (AMD EPYC)."]}}